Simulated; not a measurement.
{"formula": "Ce3Pb3Sn4", "space_group": "Cmmm", "property": "plasma frequency and Fermi velocity", "method": {"name": "r²SCAN", "program": "The DFT code and BoltzTraP2 26.3.1", "known_error": "In our tests on 28 metals, its plasma frequencies missed the measured ones by 13% in the median and were mostly too high, most of all in the magnets Fe and FeSn, at 1.7 and 2.6 times the measured."}, "notes": ["BoltzTraP2 interpolated the bands from 2300 irreducible k-points. The sums over the Fermi surface are at 300 K, without spin–orbit coupling. The plasma frequency is Drude's, unscreened. All electrons are taken to have one mean free path λ, which isn't calculated. Correlations that make electrons heavier are left out.", "These are the figures of the magnetic order that is given, and can change much with that order.", "Where Ce's 4f states lie at the Fermi level, their correlation can make the real velocity and plasma frequency far lower.", "The remaining notes are on the crystal's structure and ground state.", "r²SCAN leaves the 4f electron of trivalent Ce at the Fermi level, which can make an insulator a metal. A partly filled 4f shell has several states in r²SCAN, and a calculation can end in one that is up to 0.1 eV per atom above the lowest.", "r²SCAN can give a metal moments that are too large, or that the real one lacks, and can choose the wrong order."], "caution": "The crystal's structure or ground state is in some doubt; see the notes after the results.", "structure": {"cell": {"a": 4.553, "b": 26.406, "c": 4.78}, "sites": [["Ce", "2a", 0, 0, 0], ["Ce", "4i", 0, 0.1864, 0], ["Pb", "2c", 0.5, 0, 0.5], ["Pb", "4j", 0, 0.0974, 0.5], ["Sn", "4i", 0, 0.4056, 0], ["Sn", "4j", 0, 0.2875, 0.5]], "relaxed_in": "r²SCAN", "starting_structure": "a calculated one from the Open Quantum Materials Database"}, "values": {"plasma_frequency_eV": 3.25, "rms_fermi_velocity_1e5_m_per_s": 4.59, "resistivity_times_mean_free_path_1e-16_ohm_m2": 23.6, "lowest_plasma_frequency_eV": 2.63, "highest_plasma_frequency_eV": 3.66, "resistivity_times_mean_free_path_along_best_axis_1e-16_ohm_m2": 19.7, "resistivity_times_mean_free_path_along_worst_axis_1e-16_ohm_m2": 33.5, "spin_polarisation_of_current_percent": 1}, "ground_state": {"method": "r²SCAN", "program": "dft", "energy_above_hull_meV_per_atom": 5, "magnetic_order": "ferrimagnetic", "kind_of_order_is_decided_in_this_method": false}, "notes_on_the_results": {"notes": ["The plasma frequency is 3.66 eV along a, 3.38 along c and 2.63 along b, with a root mean square of 3.25.", "The resistivity times λ is 19.7 × 10⁻¹⁶ Ω m² along a, 21.4 along c and 33.5 along b, with a harmonic mean of 23.6.", "The mean plasma frequency is 2.31 eV for the majority spin and 2.29 eV for the minority spin, which add in squares. In these sums the two spins have 0.27 and 0.28 states per eV and atom, with root-mean-square velocities of 4.67 and 4.52 × 10⁵ m/s. With one relaxation time, the current's spin polarisation is 1%, in favour of the majority spin.", "The remaining notes are on the crystal's structure and ground state.", "The magnetic order is undecided, since the lowest states are too close to rank with confidence."]}, "run_times": {"this_property": ["r²SCAN single point with band energies, 11 runs (10 atoms, 480 k-points, spin-polarised): from 38 s (bands at 60 k-points) to 1.9 min (bands at 767 k-points) on 16 vCPUs, summing to 15 min.", "BoltzTraP2, band interpolation and Boltzmann transport, 5 runs (10 atoms): from 4 s (16 bands, 60 irreducible k-points) to 42 s (17 bands, 2,300 irreducible k-points) on 4 vCPUs (AMD EPYC), summing to 70 s.", "Together these used 4.0 vCPU-hours."]}}